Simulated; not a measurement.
{"formula": "SnP2S6", "space_group": "R3", "property": "large polarons", "method": {"name": "r²SCAN+rVV10, by Fröhlich's model and Feynman's solution of it, from the band masses, the Born charges and the vibrations at Γ, with the response to a field in r²SCAN", "program": "dft", "known_error": "In our tests on six simple semiconductors and halides, the electrons' coupling lay within 20% of the value that follows from measurements in five (listed by Devreese, arXiv:cond-mat/0004497) and was half of it in CuCl (whose measured phonon we took from memory), and holes, edges of d or f bands and compounds of Pb, Bi or Po weren't tested."}, "notes": ["Spin–orbit coupling is left out. Where an edge is made of the levels of Sn, other than s levels, it can change that carrier's mass severalfold, and the other values change with the mass.", "Masses are in electron masses, at the polar phonons' energy from each band edge, and α is the Fröhlich coupling. The model leaves out short-range forces, which can trap a carrier whatever its α.", "Here k is in the reciprocal vectors of the cell that is given.", "The remaining notes are on the crystal's structure and ground state.", "The gap in r²SCAN+rVV10 is typically 20 to 30% too narrow, by our tests."], "structure": {"cell": {"a": 6.017, "c": 19.484}, "sites": [["Sn", "3a", 0, 0, 0], ["P", "3a", 0, 0, 0.2757], ["P", "3a", 0, 0, 0.3896], ["S", "9b", 0.0122, 0.3393, 0.0845], ["S", "9b", 0.0132, 0.676, 0.9148]], "relaxed_in": "r²SCAN+rVV10", "starting_structure": "a calculated one from the Materials Project"}, "values": {"electron_frohlich_coupling": 0.859, "electron_polaron_binding_meV": 26, "electron_polaron_mass_m_e": 0.53, "hole_frohlich_coupling": 1.42, "hole_polaron_binding_meV": 42, "hole_polaron_mass_m_e": 1.6, "mean_longitudinal_polar_phonon_meV": 30}, "ground_state": {"method": "r²SCAN+rVV10", "program": "dft", "energy_above_hull_meV_per_atom": 0, "magnetic_order": "none"}, "notes_on_the_results": {"notes": ["ε∞ is 6.22 and ε₀ is 9.97, and 1/ε∞ − 1/ε₀, as a mean over directions, is 0.0570. The longitudinal polar modes that screen most lie between 17 and 74 meV. One mean stands for them only roughly.", "Electrons, at Γ: the conductivity mass is 0.45, and α uses ⟨√m⟩² = 0.47. Summed over the polar modes, α is 0.86, and with a mean phonon of 29 meV the length √(ħ/2mω) is 16.6 Å. The polaron is bound by 25.6 meV, and its mass is 0.53.", "Holes, at a point near k = (0.68, −0.34, 0.25): the conductivity mass is 1.1, and α uses ⟨√m⟩² = 1.4. Summed over the polar modes, α is 1.42, and with a mean phonon of 29 meV the length √(ħ/2mω) is 9.7 Å. The polaron is bound by 42.1 meV, and its mass is 1.6. With the band's anisotropy, the coupling is taken to add to the polaron's mass as α = 2.02 would in a round band. By direction and band, the masses run from about 0.63 to 13 or more, so one mass stands for them only roughly. Another valley at the zone-boundary point k = (0, 0.5, 1), 0.09 eV further from the gap, is left out."]}, "run_times": {"this_property": ["r²SCAN+rVV10 finite-difference Γ-point phonons with their ground state (9 atoms, 81 k-points): 42 s on 16 vCPUs (AMD EPYC).", "r²SCAN DFPT permittivity and Born charges with their ground state (9 atoms, 81 k-points, further k-points of its own for the field's response): 18 s on 4 vCPUs (AMD EPYC 9R45).", "r²SCAN+rVV10 single point with band energies, 2 runs (9 atoms, 4×4×4 k-mesh): 8 s (bands at 77 k-points) and 12 s (bands at 393 k-points) on 16 vCPUs (AMD EPYC).", "r²SCAN+rVV10 single point with band energies, 6 runs (9 atoms, 4×4×4 k-mesh): from 7 s (bands at 1 k-point) to 10 s (bands at 15 k-points) on 4 vCPUs (AMD EPYC), summing to 48 s.", "Together these used 21 vCPU-minutes."]}}